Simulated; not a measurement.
{"formula": "MgTe2O5", "space_group": "Pbcn", "property": "point defect", "of": {"defect": "Cl on O's site", "site": ["O", "8d", 0.1897, 0.2051, 0.1832]}, "method": {"name": "r²SCAN supercell at one k-point, searched from several starting structures in PBEsol, corrected for its size, and set against HSE06's band edges", "program": "VASP 6.6.1, with our DFT code for the band edges and the permittivity, and pydefect 0.10.1 for the correction"}, "notes": ["Cl₂ and O₂ are taken as no richer than at 1000 K and 1 bar, and all else is at 0 K.", "The remaining notes are on the crystal's structure and ground state.", "The gap in r²SCAN is typically 20 to 30% too narrow, by our tests."], "caution": "Some of these results are doubtful; see the notes after them.", "structure": {"cell": {"a": 7.291, "b": 10.697, "c": 5.988}, "sites": [["Mg", "4c", 0, 0.0574, 0.25], ["Te", "8d", 0.1347, 0.3455, 0.009], ["O", "4c", 0, 0.4372, 0.25], ["O", "8d", 0.1485, 0.066, 0.5504], ["O", "8d", 0.1897, 0.2051, 0.1832]], "relaxed_in": "r²SCAN", "starting_structure": "a measured one from the Crystallography Open Database"}, "values": {"host_band_gap_eV": 3.37, "stable_charges": [1, -1], "transition_levels": [{"charges": "+1/-1", "above_valence_band_eV": 2.03, "below_conduction_band_eV": 1.34}], "formation_energy_with_fermi_level_at_valence_band_top_eV": {"+1": 0.3, "0": 2.6, "-1": 4.36}, "formation_energy_with_fermi_level_in_mid_gap_eV": 1.98, "growth_for_these_energies": {"favours_the_defect": "most", "chemical_potentials_from_elements_at_0_K_eV": {"Cl": -1.2, "O": -1.59}, "in_equilibrium_with": ["the phases into which the crystal would decompose, in its place", "Cl₂ gas at 1000 K and 1 bar", "elemental Te", "solid TeO₂ from the Materials Project"]}, "capture_of_a_carrier": {"charge_before": -1, "captures": "hole", "zero_phonon_line_eV": 1.76, "relaxation_energy_eV": 0.93, "mean_phonon_energy_meV": 49, "huang_rhys_factor": 19.0, "classical_barrier_to_nonradiative_capture_eV": 0.19, "emission_peak_if_radiative_eV": 0.83, "emission_width_at_300_K_eV": 0.58}}, "ground_state": {"method": "r²SCAN", "program": "our DFT code", "energy_above_hull_meV_per_atom": 10, "magnetic_order": "none"}, "notes_on_the_results": {"notes": ["Charges from +1 to −1 were calculated, in a supercell of 128 atoms whose images lie 12.9 Å apart. There, at one mean-value k-point, away from Γ, VASP relaxed 13 defect structures with PBEsol, and then, with r²SCAN, the best at each charge that the defect held. A relaxation stops, often at its first step in the second functional, once it is predicted to gain under 4 meV more in the first or 8 meV in the second, and that gain is counted. One that runs out of steps may have up to 50 meV left. The size correction (after Kumagai and Oba) uses a static permittivity of 8 to 21 by axis. Of three sites it is on the one that is lowest at a charge of +1, by 0.18 and 0.48 eV in PBEsol. Its other charges were started only there, and on another site its levels may differ.", "Aligned by the mean electrostatic potential, HSE06's valence-band top lies 0.41 eV below r²SCAN's, and its conduction-band bottom 0.24 eV above r²SCAN's, whose gap is 2.72 eV with the supercell's settings. These values leave out spin–orbit coupling, which narrows the ground state's gap by 0.05 eV. Unless it is said below, a deep level stays put while those edges move, so its depth changes by that edge's shift.", "The level (+1/−1) takes more than one electron at once (negative U), and there the charge 0 lies 0.27 eV higher.", "At a charge of +1, it has 1 Mg at 2.49 Å, 2 Te at 2.50 to 2.88 Å and 1 O at 2.92 Å, where O had 2 Te at 1.87 to 2.40 Å, 1 Mg at 2.14 Å and 1 O at 3.02 Å, and lies 0.6 Å off the site. At a charge of −1, it has 1 Mg at 2.43 Å and 2 Te at 2.78 to 2.88 Å, where O had 2 Te at 1.87 to 2.40 Å and 1 Mg at 2.14 Å, and lies 0.6 Å off the site, and one Te atom has moved 1.0 Å away from the defect's site.", "These energies put the crystal 11 meV per atom above its competing phases of other formulas, which is within the functional's error, so it is taken as level with them, which narrows the chemical potentials' range or fixes them.", "At a charge of −1 the defect can capture a hole from the valence-band top, which frees 1.76 eV. The atoms then move, by 4.6 amu^½ Å in mass-weighted distance, and give 0.93 eV to phonons, so the emission peaks at 0.83 eV. Of that relaxation, 0.22 eV is the correction for the cell's size, mostly for the ions' polarisation beyond it. The motion and its forces are only those within the cell. By the forces that set off that motion, the phonons' mean energy is 49 meV, and so the Huang–Rhys factor is 19. That makes the band 0.50 eV wide at half its height in the cold, and 0.58 eV at 300 K. The two states' parabolas cross 0.19 eV up, which is the classical barrier to capture without light. Any error in HSE06's gap passes into these energies. This capture is at the level (0/−1), 1.76 eV above the valence-band top and 1.61 eV below the conduction-band bottom. That isn't among the levels above, since the state at a charge of 0 misses being stable by 0.27 eV where it comes nearest. In that state, with one unpaired electron and 46% of the atoms' spin on one Te, it has 1 Mg at 2.46 Å, 2 Te at 2.66 to 2.84 Å and 1 O at 2.93 Å, where O had 2 Te at 1.87 to 2.40 Å, 1 Mg at 2.14 Å and 1 O at 3.02 Å, and lies 0.6 Å off the site, and one Te atom has moved 0.7 Å away from the defect's site. Stiff modes rule the phonons' mean energy, so the Huang–Rhys factor is a lower bound. In our tests in GaN, this method's emission peaks were 0.15 to 0.9 eV too low.", "Only the nearest neighbours are listed, so longer bonds may be left out. HSE06 often makes so wide a gap too narrow, by a few tenths of an eV or, in the widest, by over 2 eV, so levels may lie further from one edge or both than is given, and one just inside the true gap may be missed. The edges' error also passes into the formation energies of charged states, and of those with a shallow or localised carrier."], "on_the_method": {"known_error": "Twenty donors' levels were 0.15 eV from measured ones on average, but the seven deeper than 0.1 eV were 0.4 off and the worst 1.4; formation energies were 0.5 eV off for Schottky and Frenkel pairs, nearly all in halides, and a like calculation of neutral oxygen vacancies was 0.8 eV off."}}, "run_times": {"this_property": ["Our DFT code, r²SCAN single point (32 atoms, 24 k-points): 17 s on 4 vCPUs (AMD EPYC).", "Our DFT code, HSE06 single point with band energies (32 atoms, 24 k-points, bands at 1 k-point): 3.0 min on 16 vCPUs (AMD EPYC).", "Our DFT code, r²SCAN single point with band energies (32 atoms, 54 k-points, bands at 4 k-points): 11 s on 16 vCPUs (AMD EPYC).", "Our DFT code, r²SCAN DFPT Γ-point phonons, permittivity and Born charges with their ground state (32 atoms, 36 k-points, further k-points of its own for the field's response): 3.0 min on 16 vCPUs (Intel Xeon).", "pydefect, finite-size charge corrections, 13 runs: 2 to 4 s each on 4 vCPUs (AMD EPYC), summing to 34 s.", "Its runs, timed or not, include those on the perfect crystal, and any on an element, but not those behind its hull of competing phases."]}}